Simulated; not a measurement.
{"formula": "Ag2CdGeTe3Se", "space_group": "Cm", "property": "Seebeck coefficient against doping and temperature", "of": {"carriers": "electrons"}, "method": {"name": "Boltzmann equation at a constant relaxation time, on HSE06's bands with spin–orbit coupling, as our own script fitted them to its levels and r²SCAN's", "program": "The DFT code and BoltzTraP2 26.3.1", "known_error": "In our tests on five undoped semimetals at 300 K, it had the wrong sign in two, and missed the measured coefficients by 8 to 79 μV/K, while it gave another, Fe₂VAl, a false gap of about 1 eV. In later tests with the DFT code on ScAs and WSi₂, whose bands overlap by over 1 eV, it had the right signs, and missed their small coefficients by up to 7 μV/K. In our tests on 16 doped crystals with gaps under 1 eV in r²SCAN, it missed 66 measured coefficients by 20 μV/K in the median, and nine in ten by under 70."}, "notes": ["BoltzTraP2 interpolated the bands from 351 k-points that symmetry leaves distinct, and misses further points near the edges by about 2 meV.", "The undoped values hang on the gap, and the coefficient above all on the assumption that electrons and holes have the same relaxation time. At 300 and 600 K they hold only for a perfect crystal, since a real one's defects can outnumber so few carriers. At 300 K the coefficient can be tens of μV/K off, since the sums count no state over 18 kT from the Fermi level.", "Each mass is that of one parabolic band with as many electrons and the same conductivity or Seebeck coefficient. Those are of the electrons alone, and count the undoped crystal's own among them.", "The values without an axis are for grains of all orientations side by side. In so low a symmetry the axes are the conductivity's principal ones, which are found anew at each doping and temperature.", "While one sign of carrier conducts, the coefficient depends on how the relaxation time changes with energy, and not on its length. The second set of values has scattering in proportion to the density of states, which in doped crystals missed measurements by more, nearly always falling short, and sometimes had the wrong sign.", "Doping only moves the Fermi level in the static crystal's bands, which is crude at 10²¹ per cm³. Phonon drag and polarons are left out, and whether the crystal can be so doped or so heated isn't calculated.", "The remaining notes are on the crystal's structure and ground state.", "The ground state's two gaps alone don't show whether spin–orbit coupling has inverted the bands.", "r²SCAN+rVV10 puts Cu's and Ag's filled d levels too high, so such a compound's gap is typically 0.6 to 1.1 eV too narrow, and can close.", "With spin–orbit coupling a gap in r²SCAN+rVV10 is usually too narrow, unless the bands are inverted, so it needn't be nearer the real one than the gap without."], "caution": "Some of these results are doubtful; see the notes after them.", "structure": {"cell": {"a": 8.714, "b": 8.848, "c": 7.561, "beta": 124.39}, "sites": [["Ag", "4b", 0, 0.2339, 0], ["Cd", "2a", 0.5094, 0, 0.4776], ["Ge", "2a", 0.0196, 0, 0.4802], ["Te", "2a", 0.6554, 0, 0.2217], ["Te", "4b", 0.1229, 0.234, 0.7317], ["Se", "2a", 0.1312, 0, 0.2537]], "relaxed_in": "r²SCAN+rVV10", "starting_structure": "a calculated one from the Open Quantum Materials Database"}, "values": {"net_doping_per_cm3": [1e+18, 1e+19, 1e+20, 1e+21], "seebeck_coefficient_microvolt_per_K": {"300 K": [-199, -77, -50, null], "600 K": [-316, -167, -98, null], "900 K": [-286, -249, -142, null]}, "seebeck_coefficient_with_scattering_by_density_of_states_microvolt_per_K": {"300 K": [-146, -11, 8, null], "600 K": [-226, -55, 15, null], "900 K": [-253, -112, 5, null]}, "seebeck_coefficient_by_axis_microvolt_per_K": {"best conducting": {"300 K": [-192, -76, -53, null], "600 K": [-316, -174, -104, null], "900 K": [-240, -258, -151, null]}, "second": {"300 K": [-204, -76, -51, null], "600 K": [-315, -161, -103, null], "900 K": [-290, -252, -151, null]}, "third": {"300 K": [-202, -79, -44, null], "600 K": [-318, -165, -84, null], "900 K": [-335, -234, -120, null]}}, "conductivity_over_relaxation_time_1e18_per_ohm_m_s": {"300 K": [0.25, 2.0, 11, null], "600 K": [0.2, 1.7, 9.9, null], "900 K": [0.25, 1.3, 8.8, null]}, "conductivity_over_relaxation_time_by_axis_1e18_per_ohm_m_s": {"best conducting": {"300 K": [0.26, 2.0, 12, null], "600 K": [0.2, 1.7, 11, null], "900 K": [0.27, 1.4, 10, null]}, "second": {"300 K": [0.24, 2.0, 10, null], "600 K": [0.2, 1.7, 9.6, null], "900 K": [0.24, 1.3, 8.8, null]}, "third": {"300 K": [0.24, 1.9, 9.9, null], "600 K": [0.2, 1.7, 9.0, null], "900 K": [0.23, 1.3, 7.7, null]}}, "undoped_seebeck_coefficient_microvolt_per_K": {"300 K": -431, "600 K": -258, "900 K": -180}, "undoped_seebeck_coefficient_with_scattering_by_density_of_states_microvolt_per_K": {"300 K": -803, "600 K": -423, "900 K": -282}, "undoped_seebeck_coefficient_by_axis_microvolt_per_K": {"best conducting": {"300 K": -132, "600 K": -112, "900 K": -78}, "second": {"300 K": -609, "600 K": -317, "900 K": -210}, "third": {"300 K": -714, "600 K": -396, "900 K": -285}}, "undoped_conductivity_over_relaxation_time_1e18_per_ohm_m_s": {"300 K": 4.7e-05, "600 K": 0.018, "900 K": 0.17}, "undoped_conductivity_over_relaxation_time_by_axis_1e18_per_ohm_m_s": {"best conducting": {"300 K": 6e-05, "600 K": 0.021, "900 K": 0.21}, "second": {"300 K": 4.1e-05, "600 K": 0.016, "900 K": 0.16}, "third": {"300 K": 3.8e-05, "600 K": 0.015, "900 K": 0.15}}, "undoped_carriers_of_each_sign_per_cm3": {"300 K": 140000000000000.0, "600 K": 6.7e+16, "900 K": 8.9e+17}, "fermi_level_above_the_conduction_band_bottom_eV": {"300 K": [0.02, 0.14, 0.34, null], "600 K": [-0.05, 0.1, 0.32, null], "900 K": [-0.12, 0.04, 0.27, null]}, "conductivity_mass_in_electron_masses": {"300 K": [0.11, 0.14, 0.26, null], "600 K": [0.14, 0.17, 0.28, null], "900 K": [0.19, 0.21, 0.32, null]}, "seebeck_mass_in_electron_masses": {"300 K": [0.096, 0.12, 0.36, null], "600 K": [0.13, 0.17, 0.38, null], "900 K": [0.2, 0.23, 0.41, null]}, "highest_power_factor_over_relaxation_time_1e10_W_per_m_K2_s": {"300 K": 3.2, "600 K": 11, "900 K": 21}, "doping_at_that_power_factor_per_cm3": {"300 K": 2e+20, "600 K": 3e+20, "900 K": 3e+20}, "seebeck_coefficient_at_that_power_factor_microvolt_per_K": {"300 K": -42, "600 K": -74, "900 K": -100}, "with_a_coefficient_of_at_least_100_microvolt_per_K": {"highest_power_factor_over_relaxation_time_1e10_W_per_m_K2_s": {"300 K": 1.1, "600 K": 9.2}, "doping_at_that_power_factor_per_cm3": {"300 K": 5e+18, "600 K": 9e+19}, "seebeck_coefficient_at_that_power_factor_microvolt_per_K": {"300 K": -100, "600 K": -101}}, "gap_of_these_bands_eV": 0.5}, "ground_state": {"method": "r²SCAN+rVV10", "program": "dft", "energy_above_hull_meV_per_atom": 27, "magnetic_order": "none"}, "notes_on_the_results": {"notes": ["The bands are r²SCAN's, corrected by a fit to HSE06's own levels at 50 k-points. Near the edges the fit misses a point that is left out of it by about 9 meV, on average.", "The bands have a gap of 0.50 eV, against a gap of 0.14 eV in r²SCAN with spin–orbit coupling. HSE06 was made self-consistent on a thin k-mesh, which can widen a narrow gap by about 0.05 eV.", "Within 0.3 eV of their bottom, the conduction bands have minima at Γ (one valley) and at the zone-boundary point k = (1, 0, −0.5) (one valley, 0.20 eV higher). Here k is in the reciprocal axes of the conventional cell. Near the valence band's top the fit misses one of HSE06's own levels by 28 meV. Valleys with a barrier of under 15 meV between them count as one.", "The undoped crystal's own electrons and holes change the coefficient by 10 μV/K or more up to 10¹⁸ per cm³ at 900 K, and the second set's often at heavier doping and lower temperature too. Those values hang on the gap, and on giving electrons and holes the same relaxation time.", "A null Seebeck coefficient at one doping is where the Fermi level would lie over 0.5 eV beyond the gap, which wasn't calculated.", "The highest power factor is sought among the dopings of 10¹⁷ to 10²¹ per cm³ that give the coefficient the carriers' own sign, and leave the Fermi level within 0.5 eV of the gap. At 300 and 600 K its coefficient is under 100 μV/K in size, so the carriers' own conduction of heat would leave a poor thermoelectric."]}, "run_times": {"this_property": ["r²SCAN single point, 2 runs (8 atoms): 9 s (36 k-points) and 26 s (180 k-points) on 4 vCPUs (AMD EPYC).", "r²SCAN single point with band energies (8 atoms, 100 k-points, bands at 147 k-points): 17 s on 16 vCPUs (AMD EPYC).", "r²SCAN single point with band energies, 2 runs (8 atoms, 100 k-points): 19 s (bands at 13 k-points) and 22 s (bands at 30 k-points) on 4 vCPUs (AMD EPYC).", "r²SCAN+SOC single point with band energies, 7 runs (8 atoms, 75 k-points): from 25 s (bands at 8 k-points) to 69 s (bands at 91 k-points) on 16 vCPUs (AMD EPYC), summing to 5.9 min.", "Gaussian-process model of a hybrid's correction to the bands, 4 runs: 1 to 3 s each on 4 vCPUs, summing to 8 s.", "HSE06+SOC single point with band energies, 3 runs (8 atoms, 16 k-points, light settings): from 4.5 min to 4.7 min (both of those: bands at 12 k-points) on 16 vCPUs (AMD EPYC), summing to 14 min.", "BoltzTraP2, band interpolation and Boltzmann transport (8 atoms, 8 bands, 351 irreducible k-points): 12 s on 4 vCPUs (AMD EPYC).", "BoltzTraP2, band interpolation and search for valleys (8 atoms, 8 bands, 351 irreducible k-points): 11 s on 4 vCPUs (AMD EPYC).", "Together these used 5.4 vCPU-hours."]}}